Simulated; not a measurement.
{"reaction": "NbOBr3 → NbOBr2 + Br", "what": "Loss of Br from tribromooxoniobium as a radical, in the gas", "about": "Each species is calculated as one uncharged molecule in vacuum, in its lowest form found, whatever its form in a real solid, liquid or vapour. Molecules are chosen to fill series, and some have never been made.", "series": ["Loss of Br from MOBr3 as a radical, in the gas", "Loss of X from Nb(O)X3 as a radical, in the gas"], "method": {"program": "The DFT code, in Gaussian basis sets, with all electrons and scalar relativity (X2C).", "structures": "Shapes, conformers and spins were searched with the learned potential OrbMol-v2. The lowest few of each spin were then relaxed in PBE0-D3(BJ), which also gave the harmonic vibrations. That used x2c-TZVPPall on C and H, and the energies' basis on other atoms.", "energies": "Single points on those structures, each with a search for lower electronic states, in x2c-TZVPPall (quadruple zeta from K on) with added diffuse functions, and with no counterpoise correction. Open shells are unrestricted, and so is a singlet where that lowers it. Each species has the spin that is lowest in ωB97M-V, which is the main method. ωB97M(2) is a double hybrid. Its second-order term can fail badly for a partly filled d shell, above all in the first row.", "CCSD(T)": "On restricted Hartree–Fock orbitals, in x2c-TZVPPall, plus MP2's change on going to x2c-QZVPPall with added diffuse functions. Hf to Hg instead have cc-pwCVTZ-PP and cc-pwCVQZ-PP, with core potentials. The valence is correlated, with any shells just under it, and the rest is frozen. It isn't extrapolated to a complete basis.", "thermal_terms": "An ideal gas at 1 bar, of rigid rotors with PBE0-D3(BJ)'s unscaled harmonic vibrations. The entropy of modes under about 100 cm⁻¹ is damped by Grimme's formula. Only one conformer counts, so entropies and free energies of floppy molecules are rough. All the methods share these terms, and the spin–orbit shift.", "charges_and_bond_orders": "Intrinsic charges and spin populations come from the DFT code's own form of intrinsic atomic orbitals, and bond orders are Wiberg–Mayer indices in similar orbitals.", "spin_orbit_coupling": "Its shift is that of self-consistent two-component PBE0, in a triple-zeta basis with spin–orbit core potentials on heavy atoms. A light degenerate radical has its first-order lowering instead, and a free F, Cl or Br atom has its hydride's shift plus that lowering (an atom's from the DFT code's built-in PBE atom)."}, "check_against_measurements": "This reaction counts as unchecked, as the check had too few cases like it. On 30 measured transition metals' bond enthalpies (nearly all to F, Cl or methyl, and none of them to Zr or Hf), ωB97M-V is off by a mean of 18 kJ/mol (4.8%), and passes the marks that were set beforehand.", "check_of_the_search": "Of 139 random reactions that were searched again, with 2.5 times the effort and other random starts, 0 of 263 species and 2 of 32 saddles came out over 4 kJ/mol lower. The largest fall in a barrier was 41 kJ/mol (13%). The reaction enthalpies moved by a mean of 0.1 kJ/mol (0.04%). That leaves out 1 whose repeat hadn't ended.", "products_less_reactants": {"enthalpy_at_298_K_kJ_per_mol": {"ωB97M-V": 350.3, "PBE0-D3(BJ)": 369.2, "r²SCAN-D4": 383.2, "ωB97M(2)": 370.7, "CCSD(T)": 366.3}, "agreement": "The 5 values agree on its sign. They span 33 kJ/mol, or 9% of ωB97M-V's.", "its_parts_kJ_per_mol": {"ωB97M-V electronic energy": 368.0, "spin–orbit shift": -15.6, "PBE0-D3(BJ) zero-point energy": -4.2, "heating to 298 K": 2.1}, "PBE0-D3(BJ)_entropy_at_298_K_J_per_mol_K": 151, "ωB97M-V_Gibbs_energy_at_1_bar_kJ_per_mol": {"298 K": 305, "500 K": 275, "700 K": 244}, "D3(BJ)_dispersion's_part_of_PBE0's_value_kJ_per_mol": 9.5}, "the_broken_bond_in_PBE0-D3(BJ)": {"ligand": "Br", "distances_Å": {"Nb–Br": 2.422}, "bond_order": 1.01, "relaxed_force_constant_N_per_m": 227, "ligand's_intrinsic_charge_e": -0.28, "ligand's_Bader_charge_e": -0.49, "electronic_energy_to_part_the_unrelaxed_fragments_kJ_per_mol": 402, "their_relaxation_afterwards_kJ_per_mol": {"the rest": -15, "the ligand": 0}}, "ceilings_on_the_rate": {"method": "A rough ceiling, as no path was searched: the equilibrium constant, times the rate at which the two products would rejoin if every collision of hard spheres 5 Å across did so, and at most kT/h. A barrier to rejoining, a change of spin or the need to line up makes the real rate lower, perhaps by powers of ten. It's the forward rate alone, in the high-pressure limit, so a small molecule at a reactor's pressure can be far slower, and a surface far faster. The rates aren't checked against measurements, and an error of 10 kJ/mol changes one 8-fold at 300 °C. The methods share their entropies, whose error can be tenfold too, and isn't in the spread.", "200 °C": {"log10_of_the_rate_per_s": {"ωB97M-V": -21.1, "PBE0-D3(BJ)": -23.2, "r²SCAN-D4": -24.7, "ωB97M(2)": -23.3, "CCSD(T)": -22.8}, "spread_across_methods_in_powers_of_ten": 3.6, "in_ωB97M-V": {"set_by": "the products' parting", "ΔH_kJ_per_mol": 350, "log10_of_the_prefactor_of_exp(−ΔH/RT)_per_s": 17.5}}, "300 °C": {"log10_of_the_rate_per_s": {"ωB97M-V": -14.4, "PBE0-D3(BJ)": -16.1, "r²SCAN-D4": -17.4, "ωB97M(2)": -16.2, "CCSD(T)": -15.8}, "spread_across_methods_in_powers_of_ten": 3.0, "in_ωB97M-V": {"set_by": "the products' parting", "ΔH_kJ_per_mol": 350, "log10_of_the_prefactor_of_exp(−ΔH/RT)_per_s": 17.5}}, "400 °C": {"log10_of_the_rate_per_s": {"ωB97M-V": -9.7, "PBE0-D3(BJ)": -11.1, "r²SCAN-D4": -12.2, "ωB97M(2)": -11.2, "CCSD(T)": -10.9}, "spread_across_methods_in_powers_of_ten": 2.6, "in_ωB97M-V": {"set_by": "the products' parting", "ΔH_kJ_per_mol": 349, "log10_of_the_prefactor_of_exp(−ΔH/RT)_per_s": 17.4}}}, "species": [{"species": "NbOBr3", "name": "tribromooxoniobium", "formula": "Br3NbO", "spin": "singlet", "starts_relaxed": {"by the learned potential": 16, "by DFT, until clearly higher": 3}, "in_PBE0-D3(BJ)": {"bonds_to_the_centre": [{"ligand": "O", "count": 1, "distances_Å": {"Nb–O": 1.668}, "bond_order": 2.08, "relaxed_force_constant_N_per_m": 875, "ligand's_intrinsic_charge_e": -0.44}, {"ligand": "Br", "count": 3, "distances_Å": {"Nb–Br": 2.422}, "bond_order": 1.01, "relaxed_force_constant_N_per_m": 227, "ligand's_intrinsic_charge_e": -0.28}], "angles_degrees": {"Br–Nb–Br": [111], "Br–Nb–O": [108]}, "centre's_charge_e": {"intrinsic": 1.28, "Bader": 2.3}, "dipole_moment_D": 1.16, "highest_filled_level_eV": -8.99, "orbital_gap_eV": 5.59, "zero_point_energy_kJ_per_mol": 15.7, "entropy_at_298_K_J_per_mol_K": 383, "strongest_harmonic_infrared_bands_[cm⁻¹,km/mol]": [[259, 5], [344, 150], [1052, 156]], "atoms_Å": "Nb 0.000 0.000 0.000; O 0.397 -1.617 0.093; Br 0.121 0.657 -2.328; Br 1.599 1.229 1.340; Br -2.246 0.262 0.868"}}, {"species": "NbOBr2", "name": "dibromooxoniobium", "formula": "Br2NbO", "spin": "doublet", "⟨S²⟩_in_ωB97M-V": 0.753, "starts_relaxed": {"by the learned potential": 16, "by DFT, until clearly higher": 5}, "in_PBE0-D3(BJ)": {"bonds_to_the_centre": [{"ligand": "O", "count": 1, "distances_Å": {"Nb–O": 1.671}, "bond_order": 2.12, "relaxed_force_constant_N_per_m": 860, "ligand's_intrinsic_charge_e": -0.47}, {"ligand": "Br", "count": 2, "distances_Å": {"Nb–Br": 2.443}, "bond_order": 0.95, "relaxed_force_constant_N_per_m": 210, "ligand's_intrinsic_charge_e": -0.36}], "angles_degrees": {"Br–Nb–Br": [129], "Br–Nb–O": [115]}, "centre's_charge_e": {"intrinsic": 1.2, "Bader": 2.0}, "centre's_intrinsic_spin_population": 1.09, "dipole_moment_D": 1.05, "highest_filled_level_eV": -7.14, "orbital_gap_eV": 3.44, "zero_point_energy_kJ_per_mol": 11.5, "entropy_at_298_K_J_per_mol_K": 359, "strongest_harmonic_infrared_bands_[cm⁻¹,km/mol]": [[186, 1], [248, 9], [356, 86], [1044, 202]], "atoms_Å": "Nb 0.000 0.000 0.000; O -1.101 -0.719 -1.031; Br 2.316 -0.731 -0.269; Br -0.937 1.634 1.556"}}, {"species": "Br", "name": "bromine atom", "formula": "Br", "smiles": "[Br]", "spin": "doublet", "⟨S²⟩_in_ωB97M-V": 0.752}], "run_times": ["search over shapes, conformers and spins, with the learned potential OrbMol-v2, 2 runs (4 to 5 atoms): 11 to 20 s each on 4 vCPUs (AMD EPYC, Intel Xeon).", "PBE0-D3(BJ) relaxations and vibrations, in the DFT code, 3 runs (1 to 5 atoms): 7 to 1,571 s each on 4 vCPUs (AMD EPYC, Intel Xeon).", "single points in four functionals, with PBE0's charges and bond orders, in the DFT code, 3 runs (1 to 5 atoms): 12 to 203 s each on 4 vCPUs (AMD EPYC, Intel Xeon).", "PBE0 single points without and with spin–orbit coupling, in the DFT code, 3 runs (2 to 5 atoms): 3 to 72 s each on 4 vCPUs (AMD EPYC).", "CCSD(T) in a triple-zeta basis, and MP2 in a quadruple-zeta one, in the DFT code (5 atoms): 60 s on 16 vCPUs (Intel Xeon).", "CCSD(T) in a triple-zeta basis, and MP2 in a quadruple-zeta one, in the DFT code (4 atoms): 263 s on 8 vCPUs (AMD EPYC).", "CCSD(T) in a triple-zeta basis, and MP2 in a quadruple-zeta one, in the DFT code (1 atoms): 4 s on 4 vCPUs (AMD EPYC).", "PBE0-D3(BJ) single points of the two unrelaxed fragments, in the DFT code (4 atoms): 22 s on 4 vCPUs (AMD EPYC)."]}